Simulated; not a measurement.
{"formula": "CsTlAg2I4", "space_group": "I222", "property": "band gap", "method": {"name": "HSE06, without phonons or spin–orbit coupling, but for the values that name the coupling", "program": "dft", "known_error": "In our tests on 80 compounds of Cu or Ag, HSE06 missed the measured gap by 0.35 eV on average, and was usually too narrow."}, "notes": ["The change that spin–orbit coupling makes to the gap is from HSE06 made self-consistent with it.", "In our tests on five halides of Tl or Pb, HSE06's gap with the coupling was 0.4 to 1.0 eV narrower than the measured one.", "Coordinates of k are in the reciprocal axes of the conventional cell."], "structure": {"cell": {"a": 8.441, "b": 8.79, "c": 8.699}, "sites": [["Cs", "2a", 0, 0, 0], ["Tl", "2c", 0, 0, 0.5], ["Ag", "4j", 0, 0.5, 0.1689], ["I", "8k", 0.2266, 0.2955, 0.7852]], "relaxed_in": "r²SCAN+rVV10", "starting_structure": "a calculated one from the Alexandria database"}, "values": {"band_gap_eV": 3.17, "gap_type": "indirect", "valence_top_at": "zone-boundary point k = (0, 1, 0)", "conduction_bottom_at": "Γ", "least_direct_gap_eV": 3.44, "least_direct_gap_at": "Γ", "band_gap_with_spin_orbit_eV": 3.04, "least_direct_gap_with_spin_orbit_eV": 3.1}, "ground_state": {"method": "r²SCAN+rVV10", "program": "dft", "energy_above_hull_meV_per_atom": 75, "band_gap_eV": 2.55, "band_gap_with_spin_orbit_eV": 2.46, "magnetic_order": "none"}, "run_times": {"this_property": ["HSE06 single point with band energies, 2 runs (8 atoms): 17 s (16 k-points, bands at 1 k-point) and 22 s (3×3×3 k-mesh, bands at 5 k-points) on 16 vCPUs (Intel Xeon).", "HSE06+SOC single point with band energies (8 atoms, 16 k-points, bands at 1 k-point): 2.5 min on 16 vCPUs (Intel Xeon).", "Together these used 50 vCPU-minutes."]}}